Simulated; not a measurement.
{"material": "YSi on AlN(0001)", "family": "contacts to nitride semiconductors", "design": {"semiconductor": "AlN", "face": "(0001)", "contact": "YSi"}, "name": "YSi on AlN(0001)", "semiconductor": "AlN", "semiconductor_face": "(0001)", "contact": "YSi", "contact_structure": "CrB type", "contact_space_group": "Cmcm", "spin": "none, so any magnetic order is left out", "terminating_element": null, "segregated_element": null, "method": "Periodic cells of alternating semiconductor and contact, each with two interfaces and its own orientation of the contact, which takes the strain. The learned potential PET-MAD chose each cell's endings and arrangement. Our DFT code then relaxed all but the semiconductor's middle in r²SCAN (PAW, 480 eV). A barrier joins r²SCAN's Fermi level to the bulk's HSE06 band edges through the electrostatic potential in that middle, with spin–orbit coupling in the valence edge. It is the named face's, and the interface energy is the mean of that face's and the opposite one's. The interface energy is against the bulk semiconductor and the strained contact, whose strain energy is the learned potential's, at the chemical potentials given, which are in the middle of any range that is left free, and against the pure element for any added atoms. That with no reservoir has each cell at the potentials that favour it least, of those that the two crystals allow. A relaxation has settled once its forces are under 0.12 eV/Å and the next step promises under 0.03 eV, or once they are under 0.35 eV/Å and two steps have gained under 0.03 eV.", "check_against_measurements": {"summary": "This method failed its comparison with measurements on such contacts. Against published electron barriers of 13 contacts on GaN and AlN, it was 1.16 eV off (root mean square), though studies of n-type and p-type layers differ by more than that among themselves. Within one study, the difference between two contacts was 1.00 eV off, which is worse than the 0.42 eV of predicting none. AlGaN₂, BN, most compounds and interface energies are unchecked. That comparison came before the search was made to favour stoichiometric faces, and a rerun of most of its cases was still worse than predicting none. The calculated gaps of GaN and AlN are 3.15 and 5.61 eV, against a measured 3.43 (Liu et al., MRS Proceedings) and 6.02 (Physical Review B 82, 075208, 2010). So these values are this method's, and aren't known to be a real contact's.", "properties": {}}, "notes": ["on this polar face the barrier is rough, as the potential's slope in the semiconductor's middle is followed in a straight line to the face", "every interface is clean and at 0 K; the search lets the outer 3 to 4 Å of each crystal mix, which for a reactive metal can take up most or all of the contact, as that may be only 11 Å thick", "the search is short and can miss the lowest arrangement, and the barriers have no image lowering or band bending", "the k-mesh is shifted to leave out the zone's centre, so states at a band's very edge aren't sampled; a negative barrier means that the Fermi level lies in the band, and its size is rough", "VASP supplied the band edges' small steps from the k-mesh to the true extrema, and the spin–orbit shift", "in choosing the cells, any more or less N than a stoichiometric face has was priced at whichever end of the semiconductor's range of chemical potentials favours it least", "the search could add or remove outer atoms, so the element that meets the contact needn't be the one that usually ends this face"], "electron_barrier_eV": 2.04, "hole_barrier_eV": 3.57, "hse06_band_gap_eV": 5.61, "interface_energy_J_per_m2": 1.94, "interface_energy_with_no_reservoir_J_per_m2": 2.11, "values_are": "means over the cells", "cells_without_a_result": 0, "barrier_standard_error_eV": 0.14, "barrier_standard_error_is": "from the 0.27 eV by which such a contact's cells usually scatter", "chemical_potentials_against_the_elements_eV": {"Al": -1.63, "N": -1.63, "Y": -0.92, "Si": -0.92}, "cells": [{"contact_face": "(001)", "contact_strains_percent": [1.9, -3.4], "area_angstrom2": 66.8, "formula": "Al72N72Si20Y21", "electron_barrier_eV": 2.27, "hole_barrier_eV": 3.34, "interface_energy_J_per_m2": 1.96, "rough_electron_barrier_at_the_opposite_face_eV": 2.67, "k_mesh": [4, 4, 1], "largest_force_eV_per_angstrom": 0.09, "relaxation_settled": true, "thickest_mixed_layer_angstrom": 0.0, "contact_atoms": 41, "contact_atoms_over_3.6_angstrom_from_the_semiconductors": 30, "structure_from_the_learned_potential": {"lattice_angstrom": [[-1.553, 8.069, 0.0], [-7.765, -2.69, 0.0], [0.52, -3.26, 36.896]], "species": ["Y", "Y", "Si", "Si", "Y", "Si", "Si", "Y", "Y", "Y", "N", "N", "N", "N", "N", "N", "N", "N", "Al", "Al", "Al", "Al", "Al", "Al", "Al", "Al", "N", "N", "N", "N", "N", "N", "N", "N", "Al", "Al", "Al", "Al", "Al", "Al", "Al", "Al", "N", "N", "N", "N", "N", "N", "N", "N", "Al", "Al", "Al", "Al", "Al", "Al", "Al", "Al", "N", "N", "N", "N", "N", "N", "N", "N", "Al", "Al", "Al", "Al", "Al", "Al", "Al", "Al", "N", "N", "N", "N", "N", "N", "N", "N", "Al", "Al", "Al", "Al", "Al", "Al", "Al", "Al", "N", "N", "N", "N", "N", "N", "N", "N", "Al", "Al", "Al", "Al", "Al", "Al", "Al", "Al", "N", "N", "N", "N", "N", "N", "N", "N", "Al", "Al", "Al", "Al", "Al", "Al", "Al", "Al", "N", "N", "N", "N", "N", "N", "N", "N", "Al", "Al", "Al", "Al", "Al", "Al", "Al", "Al", "N", "N", "N", "N", "N", "N", "N", "N", "Al", "Al", "Al", "Al", "Al", "Al", "Al", "Al", "Si", "Si", "Si", "Si", "Y", "Y", "Y", "Y", "Si", "Si", "Si", "Y", "Y", "Y", "Y", "Y", "Si", "Si", "Si", "Si", "Si", "Si", "Y", "Y", "Y", "Y", "Y", "Y", "Si", "Si", "Si"], "cartesian_positions_angstrom": [[-1.573, 0.317, -14.162], [-7.282, 1.193, -14.162], [-8.145, 4.198, -14.185], [-4.612, -0.433, -14.186], [-5.218, 4.797, -14.084], [-2.644, 3.304, -13.979], [-1.257, 2.524, -12.16], [-4.122, 1.317, -12.017], [-1.654, 5.589, -12.019], [-6.228, -1.793, -11.997], [-6.16, -0.046, -10.377], [-9.256, 5.352, -10.375], [-6.261, 5.403, -10.373], [-1.547, 2.683, -10.3], [-7.86, 2.655, -10.274], [-3.125, 0.094, -10.276], [-4.647, 2.646, -10.272], [-3.066, 5.385, -10.27], [-4.678, 4.49, -9.806], [-6.266, 1.776, -9.736], [-3.12, 7.222, -9.735], [-7.738, -0.916, -9.665], [-4.599, -0.901, -9.651], [-7.735, 4.428, -9.649], [-1.571, 4.449, -9.523], [-3.088, 1.82, -9.524], [-4.672, 4.488, -7.842], [-6.224, 1.781, -7.816], [-3.103, 7.187, -7.815], [-7.766, -0.897, -7.793], [-4.649, -0.896, -7.773], [-7.761, 4.472, -7.772], [-1.561, 4.456, -7.697], [-3.088, 1.81, -7.698], [-3.138, 5.388, -7.191], [-4.684, 2.71, -7.192], [-6.204, 5.374, -7.185], [-6.202, 0.004, -7.18], [-1.552, 8.057, -7.179], [-3.096, -0.009, -7.158], [-7.754, 2.682, -7.157], [-1.535, 2.677, -7.097], [-6.212, -0.002, -5.288], [-7.762, 2.688, -5.274], [-3.104, -0.004, -5.274], [-4.667, 2.694, -5.291], [-6.211, 5.378, -5.288], [0.0, -0.002, -5.287], [-1.544, 2.683, -5.24], [-3.115, 5.383, -5.291], [-7.755, -0.903, -4.665], [-1.558, 4.489, -4.675], [-4.659, -0.901, -4.679], [-6.211, 1.791, -4.675], [-7.762, 4.483, -4.679], [-3.105, 7.171, -4.674], [-3.115, 1.792, -4.675], [-4.661, 4.483, -4.677], [-7.765, -0.897, -2.781], [-1.553, 4.483, -2.781], [-4.659, -0.897, -2.781], [-6.212, 1.793, -2.781], [-7.765, 4.483, -2.781], [-3.106, 7.173, -2.781], [-3.106, 1.793, -2.781], [-4.659, 4.483, -2.781], [-6.212, 0.0, -2.193], [-7.765, 2.69, -2.193], [-3.106, 0.0, -2.193], [-4.659, 2.69, -2.193], [-6.212, 5.38, -2.193], [0.0, 0.0, -2.193], [-1.553, 2.69, -2.193], [-3.106, 5.38, -2.193], [-6.212, 0.0, -0.294], [-7.765, 2.69, -0.294], [-3.106, 0.0, -0.294], [-4.659, 2.69, -0.294], [-6.212, 5.38, -0.294], [0.0, 0.0, -0.294], [-1.553, 2.69, -0.294], [-3.106, 5.38, -0.294], [-7.765, -0.897, 0.294], [-1.553, 4.483, 0.294], [-4.659, -0.897, 0.294], [-6.212, 1.793, 0.294], [-7.765, 4.483, 0.294], [-3.106, 7.173, 0.294], [-3.106, 1.793, 0.294], [-4.659, 4.483, 0.294], [-7.765, -0.897, 2.193], [-1.553, 4.483, 2.193], [-4.659, -0.897, 2.193], [-6.212, 1.793, 2.193], [-7.765, 4.483, 2.193], [-3.106, 7.173, 2.193], [-3.106, 1.793, 2.193], [-4.659, 4.483, 2.193], [-6.212, 0.0, 2.781], [-7.765, 2.69, 2.781], [-3.106, 0.0, 2.781], [-4.659, 2.69, 2.781], [-6.212, 5.38, 2.781], [0.0, 0.0, 2.781], [-1.553, 2.69, 2.781], [-3.106, 5.38, 2.781], [-6.217, 0.003, 4.696], [-7.774, 2.689, 4.693], [-3.104, 0.001, 4.688], [-4.657, 2.689, 4.701], [-6.212, 5.378, 4.688], [0.001, -0.0, 4.702], [-1.557, 2.699, 4.694], [-3.093, 5.373, 4.686], [-7.777, -0.891, 5.255], [-1.551, 4.482, 5.291], [-4.659, -0.896, 5.245], [-6.222, 1.802, 5.254], [-7.76, 4.476, 5.262], [-3.11, 7.16, 5.251], [-3.097, 1.793, 5.263], [-4.649, 4.493, 5.25], [-4.662, -0.893, 7.152], [-4.638, 4.509, 7.154], [-3.117, 7.146, 7.156], [-6.228, 1.814, 7.172], [-7.788, -0.89, 7.173], [-7.755, 4.472, 7.19], [-3.09, 1.791, 7.192], [-1.54, 4.477, 7.255], [-4.657, 2.716, 7.675], [-1.573, 8.058, 7.675], [-6.22, 0.008, 7.676], [-6.194, 5.387, 7.715], [-3.103, -0.017, 7.72], [-3.102, 5.38, 7.795], [-7.757, 2.699, 7.8], [-1.555, 2.681, 7.801], [-4.657, 2.752, 9.544], [-1.604, 8.043, 9.547], [-6.236, 0.019, 9.56], [-6.188, 5.397, 9.632], [-3.113, -0.03, 9.642], [-3.086, 5.372, 9.761], [-7.731, 2.72, 9.853], [-1.561, 2.648, 9.856], [-6.111, 1.768, 10.194], [-7.689, -0.965, 10.194], [-7.793, 4.598, 10.201], [-3.22, 1.762, 10.208], [-4.72, -0.869, 10.199], [-4.668, 4.479, 10.27], [-3.104, 7.186, 10.273], [-1.546, 4.482, 10.445], [-6.61, -2.003, 12.306], [-4.674, 1.394, 12.316], [-4.301, 3.786, 12.93], [-2.302, 7.249, 12.934], [-1.601, 2.185, 12.956], [-7.332, 3.012, 12.959], [-5.283, 6.667, 13.137], [-2.582, 5.102, 14.94], [-5.668, 4.456, 14.998], [-2.015, 0.027, 15.0], [-7.737, 0.898, 14.999], [-6.77, -2.072, 15.11], [-4.677, 1.549, 15.115], [-5.283, 6.663, 16.925], [-1.66, 2.191, 16.955], [-7.372, 3.064, 16.944], [-6.413, 0.135, 16.974], [-4.293, 3.734, 16.96], [-2.252, 7.273, 16.967], [-7.756, 0.911, 18.905], [-5.686, 4.502, 18.873], [-2.08, 0.023, 18.905], [-2.656, 5.15, 18.922], [-6.805, -2.043, 18.905], [-4.704, 1.548, 18.884], [-5.301, 6.655, 20.88], [-1.667, 2.188, 20.889], [-7.373, 3.087, 20.789], [-6.343, 0.127, 20.825], [-4.295, 3.673, 20.827], [-2.27, 7.31, 20.897]]}, "structure_relaxed_in_r2scan": {"lattice_angstrom": [[-1.553, 8.069, 0.0], [-7.765, -2.69, 0.0], [0.529, -3.291, 36.906]], "species": ["Y", "Y", "Si", "Si", "Y", "Si", "Si", "Y", "Y", "Y", "N", "N", "N", "N", "N", "N", "N", "N", "Al", "Al", "Al", "Al", "Al", "Al", "Al", "Al", "N", "N", "N", "N", "N", "N", "N", "N", "Al", "Al", "Al", "Al", "Al", "Al", "Al", "Al", "N", "N", "N", "N", "N", "N", "N", "N", "Al", "Al", "Al", "Al", "Al", "Al", "Al", "Al", "N", "N", "N", "N", "N", "N", "N", "N", "Al", "Al", "Al", "Al", "Al", "Al", "Al", "Al", "N", "N", "N", "N", "N", "N", "N", "N", "Al", "Al", "Al", "Al", "Al", "Al", "Al", "Al", "N", "N", "N", "N", "N", "N", "N", "N", "Al", "Al", "Al", "Al", "Al", "Al", "Al", "Al", "N", "N", "N", "N", "N", "N", "N", "N", "Al", "Al", "Al", "Al", "Al", "Al", "Al", "Al", "N", "N", "N", "N", "N", "N", "N", "N", "Al", "Al", "Al", "Al", "Al", "Al", "Al", "Al", "N", "N", "N", "N", "N", "N", "N", "N", "Al", "Al", "Al", "Al", "Al", "Al", "Al", "Al", "Si", "Si", "Si", "Si", "Y", "Y", "Y", "Y", "Si", "Si", "Si", "Y", "Y", "Y", "Y", "Y", "Si", "Si", "Si", "Si", "Si", "Si", "Y", "Y", "Y", "Y", "Y", "Y", "Si", "Si", "Si"], "cartesian_positions_angstrom": [[-1.594, 0.33, -14.166], [-7.29, 1.218, -14.165], [-8.164, 4.198, -14.153], [-4.613, -0.405, -14.161], [-5.238, 4.812, -14.111], [-2.689, 3.339, -13.934], [-1.231, 2.502, -12.134], [-4.106, 1.354, -12.036], [-1.672, 5.565, -12.039], [-6.248, -1.778, -12.012], [-6.162, -0.044, -10.334], [-9.254, 5.359, -10.329], [-6.261, 5.407, -10.34], [-1.547, 2.686, -10.28], [-7.853, 2.653, -10.242], [-3.118, 0.094, -10.243], [-4.65, 2.65, -10.239], [-3.068, 5.391, -10.241], [-4.68, 4.495, -9.811], [-6.264, 1.776, -9.734], [-3.117, 7.225, -9.735], [-7.734, -0.914, -9.655], [-4.599, -0.897, -9.653], [-7.735, 4.43, -9.651], [-1.567, 4.455, -9.525], [-3.088, 1.819, -9.525], [-4.671, 4.49, -7.819], [-6.222, 1.782, -7.79], [-3.102, 7.187, -7.79], [-7.766, -0.895, -7.768], [-4.649, -0.895, -7.752], [-7.761, 4.472, -7.75], [-1.562, 4.459, -7.682], [-3.089, 1.812, -7.682], [-3.137, 5.389, -7.197], [-4.683, 2.712, -7.197], [-6.204, 5.375, -7.19], [-6.201, 0.004, -7.181], [-1.551, 8.058, -7.182], [-3.095, -0.007, -7.165], [-7.754, 2.683, -7.164], [-1.536, 2.68, -7.101], [-6.211, -0.001, -5.276], [-7.762, 2.689, -5.265], [-3.104, -0.002, -5.265], [-4.666, 2.695, -5.281], [-6.21, 5.379, -5.278], [0.001, -0.0, -5.276], [-1.545, 2.685, -5.23], [-3.114, 5.383, -5.281], [-7.755, -0.902, -4.672], [-1.557, 4.49, -4.683], [-4.658, -0.9, -4.687], [-6.211, 1.793, -4.683], [-7.762, 4.484, -4.687], [-3.105, 7.172, -4.683], [-3.115, 1.793, -4.683], [-4.661, 4.484, -4.685], [-7.765, -0.897, -2.781], [-1.553, 4.483, -2.781], [-4.659, -0.897, -2.781], [-6.212, 1.793, -2.781], [-7.765, 4.483, -2.781], [-3.106, 7.173, -2.781], [-3.106, 1.793, -2.781], [-4.659, 4.483, -2.781], [-6.212, 0.0, -2.193], [-7.765, 2.69, -2.193], [-3.106, 0.0, -2.193], [-4.659, 2.69, -2.193], [-6.212, 5.38, -2.193], [0.0, 0.0, -2.193], [-1.553, 2.69, -2.193], [-3.106, 5.38, -2.193], [-6.212, 0.0, -0.294], [-7.765, 2.69, -0.294], [-3.106, 0.0, -0.294], [-4.659, 2.69, -0.294], [-6.212, 5.38, -0.294], [0.0, 0.0, -0.294], [-1.553, 2.69, -0.294], [-3.106, 5.38, -0.294], [-7.765, -0.897, 0.294], [-1.553, 4.483, 0.294], [-4.659, -0.897, 0.294], [-6.212, 1.793, 0.294], [-7.765, 4.483, 0.294], [-3.106, 7.173, 0.294], [-3.106, 1.793, 0.294], [-4.659, 4.483, 0.294], [-7.765, -0.897, 2.193], [-1.553, 4.483, 2.193], [-4.659, -0.897, 2.193], [-6.212, 1.793, 2.193], [-7.765, 4.483, 2.193], [-3.106, 7.173, 2.193], [-3.106, 1.793, 2.193], [-4.659, 4.483, 2.193], [-6.212, 0.0, 2.781], [-7.765, 2.69, 2.781], [-3.106, 0.0, 2.781], [-4.659, 2.69, 2.781], [-6.212, 5.38, 2.781], [0.0, 0.0, 2.781], [-1.553, 2.69, 2.781], [-3.106, 5.38, 2.781], [-6.217, 0.003, 4.682], [-7.774, 2.69, 4.683], [-3.102, 0.001, 4.678], [-4.657, 2.69, 4.689], [-6.21, 5.377, 4.678], [0.001, -0.0, 4.689], [-1.557, 2.699, 4.683], [-3.093, 5.372, 4.678], [-7.777, -0.891, 5.263], [-1.55, 4.482, 5.305], [-4.659, -0.896, 5.254], [-6.222, 1.802, 5.263], [-7.76, 4.477, 5.273], [-3.108, 7.159, 5.262], [-3.098, 1.793, 5.273], [-4.647, 4.493, 5.263], [-4.662, -0.893, 7.144], [-4.636, 4.507, 7.155], [-3.114, 7.142, 7.154], [-6.228, 1.812, 7.16], [-7.788, -0.89, 7.16], [-7.755, 4.478, 7.182], [-3.095, 1.79, 7.181], [-1.539, 4.476, 7.245], [-4.662, 2.712, 7.699], [-1.573, 8.063, 7.699], [-6.22, 0.006, 7.699], [-6.192, 5.39, 7.742], [-3.103, -0.02, 7.74], [-3.094, 5.374, 7.826], [-7.755, 2.701, 7.828], [-1.556, 2.678, 7.828], [-4.668, 2.746, 9.554], [-1.604, 8.052, 9.555], [-6.237, 0.016, 9.562], [-6.181, 5.403, 9.641], [-3.106, -0.034, 9.637], [-3.076, 5.363, 9.776], [-7.732, 2.731, 9.818], [-1.57, 2.644, 9.816], [-6.13, 1.759, 10.24], [-7.694, -0.948, 10.241], [-7.789, 4.606, 10.218], [-3.221, 1.755, 10.216], [-4.719, -0.856, 10.259], [-4.667, 4.472, 10.286], [-3.098, 7.186, 10.286], [-1.517, 4.464, 10.499], [-6.592, -2.013, 12.321], [-4.652, 1.33, 12.313], [-4.342, 3.748, 12.97], [-2.309, 7.266, 12.961], [-1.594, 2.168, 13.006], [-7.336, 2.992, 13.004], [-5.308, 6.646, 13.152], [-2.606, 5.096, 14.932], [-5.68, 4.429, 14.994], [-2.008, 0.018, 14.988], [-7.733, 0.88, 15.014], [-6.786, -2.07, 15.136], [-4.708, 1.528, 15.126], [-5.283, 6.648, 16.919], [-1.677, 2.193, 16.957], [-7.39, 3.042, 16.942], [-6.445, 0.136, 16.989], [-4.322, 3.731, 16.975], [-2.296, 7.273, 16.985], [-7.807, 0.918, 18.925], [-5.73, 4.507, 18.878], [-2.123, 0.038, 18.917], [-2.692, 5.157, 18.963], [-6.837, -2.04, 18.929], [-4.737, 1.547, 18.902], [-5.305, 6.646, 20.909], [-1.669, 2.166, 20.917], [-7.37, 3.067, 20.831], [-6.366, 0.118, 20.831], [-4.309, 3.663, 20.832], [-2.237, 7.274, 20.918]]}}, {"contact_face": "(111)", "contact_strains_percent": [-1.0, -6.2], "area_angstrom2": 58.5, "formula": "Al63N63Si18Y20", "electron_barrier_eV": 1.86, "hole_barrier_eV": 3.74, "interface_energy_J_per_m2": 1.93, "rough_electron_barrier_at_the_opposite_face_eV": 2.74, "k_mesh": [6, 4, 1], "largest_force_eV_per_angstrom": 0.113, "relaxation_settled": true, "thickest_mixed_layer_angstrom": 0.0, "contact_atoms": 38, "contact_atoms_over_3.6_angstrom_from_the_semiconductors": 24, "structure_from_the_learned_potential": {"lattice_angstrom": [[0.0, 5.38, 0.0], [-10.871, -2.69, 0.0], [0.882, -0.134, 36.644]], "species": ["Y", "Y", "Si", "Si", "Si", "Si", "Y", "Y", "Y", "Y", "N", "N", "N", "N", "N", "N", "N", "Al", "Al", "Al", "Al", "Al", "Al", "Al", "N", "N", "N", "N", "N", "N", "N", "Al", "Al", "Al", "Al", "Al", "Al", "Al", "N", "N", "N", "N", "N", "N", "N", "Al", "Al", "Al", "Al", "Al", "Al", "Al", "N", "N", "N", "N", "N", "N", "N", "Al", "Al", "Al", "Al", "Al", "Al", "Al", "N", "N", "N", "N", "N", "N", "N", "Al", "Al", "Al", "Al", "Al", "Al", "Al", "N", "N", "N", "N", "N", "N", "N", "Al", "Al", "Al", "Al", "Al", "Al", "Al", "N", "N", "N", "N", "N", "N", "N", "Al", "Al", "Al", "Al", "Al", "Al", "Al", "N", "N", "N", "N", "N", "N", "N", "Al", "Al", "Al", "Al", "Al", "Al", "Al", "N", "N", "N", "N", "N", "N", "N", "Al", "Al", "Al", "Al", "Al", "Al", "Al", "Si", "Si", "Si", "Y", "Y", "Y", "Y", "Si", "Si", "Si", "Y", "Y", "Y", "Y", "Si", "Si", "Si", "Si", "Y", "Y", "Y", "Y", "Si", "Si", "Si", "Si", "Y", "Y"], "cartesian_positions_angstrom": [[-8.144, -0.794, -14.98], [-2.726, 3.259, -14.97], [-0.203, 1.988, -14.744], [-5.623, 3.241, -14.747], [-4.554, 1.837, -13.181], [-9.97, -1.96, -13.111], [-7.433, 1.934, -12.54], [-1.896, 0.867, -12.262], [-4.975, -0.914, -12.064], [-10.697, 0.759, -12.005], [-1.511, 2.579, -10.466], [-3.144, 0.01, -10.377], [-7.728, 2.671, -10.367], [-6.151, 0.041, -10.3], [-0.069, 5.234, -10.306], [-9.345, 0.025, -10.307], [-4.654, 2.861, -10.14], [-7.75, -0.88, -9.792], [-3.156, 1.844, -9.703], [-1.624, 4.397, -9.68], [-10.845, -1.03, -9.686], [-6.159, 1.845, -9.658], [-9.282, 1.801, -9.649], [-4.641, -0.813, -9.437], [-7.757, -0.893, -7.842], [-3.094, 1.785, -7.8], [-1.584, 4.447, -7.798], [-0.005, 1.764, -7.807], [-9.31, 1.798, -7.778], [-6.212, 1.803, -7.761], [-4.654, -0.854, -7.626], [-9.311, -0.014, -7.21], [-7.76, 2.711, -7.181], [-0.009, 5.353, -7.187], [-1.548, 2.666, -7.171], [-4.654, 2.684, -7.157], [-6.251, 0.022, -7.14], [-3.081, 0.017, -7.117], [-9.322, -0.006, -5.305], [-6.229, 0.005, -5.258], [-7.768, 2.697, -5.285], [-3.09, 0.006, -5.248], [-4.653, 2.683, -5.269], [-0.004, -0.009, -5.294], [-1.549, 2.685, -5.284], [0.003, 1.786, -4.683], [-7.775, -0.896, -4.671], [-9.317, 1.788, -4.688], [-4.662, -0.894, -4.68], [-6.216, 1.799, -4.672], [-1.546, 4.476, -4.667], [-3.102, 1.797, -4.662], [0.0, 1.793, -2.781], [-7.765, -0.897, -2.781], [-9.318, 1.793, -2.781], [-4.659, -0.897, -2.781], [-6.212, 1.793, -2.781], [-1.553, 4.483, -2.781], [-3.106, 1.793, -2.781], [-9.318, 0.0, -2.193], [-6.212, 0.0, -2.193], [-7.765, 2.69, -2.193], [-3.106, 0.0, -2.193], [-4.659, 2.69, -2.193], [0.0, 0.0, -2.193], [-1.553, 2.69, -2.193], [-9.318, 0.0, -0.294], [-6.212, 0.0, -0.294], [-7.765, 2.69, -0.294], [-3.106, 0.0, -0.294], [-4.659, 2.69, -0.294], [0.0, 0.0, -0.294], [-1.553, 2.69, -0.294], [0.0, 1.793, 0.294], [-7.765, -0.897, 0.294], [-9.318, 1.793, 0.294], [-4.659, -0.897, 0.294], [-6.212, 1.793, 0.294], [-1.553, 4.483, 0.294], [-3.106, 1.793, 0.294], [0.0, 1.793, 2.193], [-7.765, -0.897, 2.193], [-9.318, 1.793, 2.193], [-4.659, -0.897, 2.193], [-6.212, 1.793, 2.193], [-1.553, 4.483, 2.193], [-3.106, 1.793, 2.193], [-9.318, 0.0, 2.781], [-6.212, 0.0, 2.781], [-7.765, 2.69, 2.781], [-3.106, 0.0, 2.781], [-4.659, 2.69, 2.781], [0.0, 0.0, 2.781], [-1.553, 2.69, 2.781], [-9.316, -0.005, 4.706], [-6.205, 0.001, 4.695], [-7.754, 2.686, 4.689], [-3.108, 0.003, 4.71], [-4.662, 2.692, 4.704], [-0.007, -0.002, 4.686], [-1.56, 2.696, 4.684], [-0.02, 1.791, 5.24], [-7.749, -0.903, 5.25], [-9.316, 1.805, 5.235], [-4.661, -0.897, 5.274], [-6.208, 1.787, 5.27], [-1.555, 4.479, 5.264], [-3.104, 1.803, 5.266], [-9.313, 1.816, 7.141], [-0.034, 1.791, 7.148], [-3.095, 1.818, 7.189], [-7.742, -0.91, 7.172], [-1.55, 4.48, 7.196], [-4.664, -0.899, 7.212], [-6.209, 1.775, 7.21], [-9.33, 0.0, 7.606], [-3.104, 0.024, 7.718], [-10.863, -2.681, 7.714], [-7.764, 2.68, 7.734], [-4.655, 2.678, 7.763], [-1.548, 2.7, 7.776], [-6.213, -0.012, 7.772], [-9.353, -0.01, 9.451], [-3.104, 0.067, 9.614], [-10.85, 2.696, 9.652], [-4.661, 2.664, 9.69], [-7.783, 2.667, 9.699], [-1.518, 2.739, 9.804], [-6.238, -0.033, 9.8], [-7.899, -0.886, 10.156], [-9.339, 1.702, 10.186], [-1.575, 4.592, 10.201], [-4.593, -0.902, 10.231], [-10.784, -0.9, 10.243], [-6.228, 1.797, 10.308], [-3.086, 1.81, 10.361], [-9.086, 0.236, 12.343], [-3.706, 4.231, 12.581], [-1.885, 0.333, 12.949], [-1.117, 2.955, 12.774], [-6.488, -0.988, 12.844], [-9.833, -2.419, 13.27], [-4.368, 1.62, 13.411], [-7.209, 1.703, 13.426], [-6.281, 0.305, 15.345], [-0.817, 4.26, 15.338], [-9.169, 0.294, 15.42], [-3.721, 4.334, 15.471], [-1.656, 1.606, 16.036], [-7.093, 3.014, 16.103], [-9.985, -2.354, 16.259], [-4.541, 1.701, 16.313], [-9.069, 1.665, 18.076], [-3.636, 0.306, 18.072], [-6.531, 0.36, 18.27], [-1.092, 4.39, 18.256], [-9.905, -0.978, 18.887], [-4.474, 3.044, 18.897], [-7.365, 3.095, 19.083], [-1.926, 1.751, 19.062], [-6.452, 1.714, 20.88], [-1.007, 0.416, 20.87], [-3.917, 0.365, 20.987], [-9.343, 1.784, 21.062]]}, "structure_relaxed_in_r2scan": {"lattice_angstrom": [[0.0, 5.38, 0.0], [-10.871, -2.69, 0.0], [0.655, -0.164, 36.637]], "species": ["Y", "Y", "Si", "Si", "Si", "Si", "Y", "Y", "Y", "Y", "N", "N", "N", "N", "N", "N", "N", "Al", "Al", "Al", "Al", "Al", "Al", "Al", "N", "N", "N", "N", "N", "N", "N", "Al", "Al", "Al", "Al", "Al", "Al", "Al", "N", "N", "N", "N", "N", "N", "N", "Al", "Al", "Al", "Al", "Al", "Al", "Al", "N", "N", "N", "N", "N", "N", "N", "Al", "Al", "Al", "Al", "Al", "Al", "Al", "N", "N", "N", "N", "N", "N", "N", "Al", "Al", "Al", "Al", "Al", "Al", "Al", "N", "N", "N", "N", "N", "N", "N", "Al", "Al", "Al", "Al", "Al", "Al", "Al", "N", "N", "N", "N", "N", "N", "N", "Al", "Al", "Al", "Al", "Al", "Al", "Al", "N", "N", "N", "N", "N", "N", "N", "Al", "Al", "Al", "Al", "Al", "Al", "Al", "N", "N", "N", "N", "N", "N", "N", "Al", "Al", "Al", "Al", "Al", "Al", "Al", "Si", "Si", "Si", "Y", "Y", "Y", "Y", "Si", "Si", "Si", "Y", "Y", "Y", "Y", "Si", "Si", "Si", "Si", "Y", "Y", "Y", "Y", "Si", "Si", "Si", "Si", "Y", "Y"], "cartesian_positions_angstrom": [[-8.122, -0.772, -15.002], [-2.708, 3.268, -14.986], [-0.174, 2.01, -14.729], [-5.592, 3.254, -14.725], [-4.567, 1.83, -13.143], [-9.95, -1.907, -13.059], [-7.427, 1.908, -12.523], [-1.883, 0.914, -12.267], [-4.914, -0.941, -12.073], [-10.678, 0.765, -12.018], [-1.511, 2.598, -10.413], [-3.139, 0.012, -10.34], [-7.736, 2.67, -10.327], [-6.154, 0.036, -10.287], [-0.063, 5.253, -10.256], [-9.345, 0.031, -10.262], [-4.648, 2.85, -10.098], [-7.75, -0.879, -9.789], [-3.146, 1.84, -9.692], [-1.617, 4.406, -9.674], [-10.849, -1.009, -9.678], [-6.161, 1.84, -9.659], [-9.285, 1.807, -9.634], [-4.646, -0.814, -9.44], [-7.756, -0.893, -7.816], [-3.092, 1.785, -7.771], [-1.582, 4.451, -7.77], [-0.004, 1.772, -7.779], [-9.31, 1.803, -7.749], [-6.211, 1.802, -7.742], [-4.656, -0.848, -7.616], [-9.309, -0.011, -7.213], [-7.758, 2.711, -7.182], [-0.01, 5.358, -7.191], [-1.548, 2.67, -7.171], [-4.652, 2.689, -7.171], [-6.251, 0.024, -7.144], [-3.081, 0.018, -7.121], [-9.321, -0.004, -5.293], [-6.228, 0.006, -5.248], [-7.766, 2.699, -5.273], [-3.091, 0.008, -5.239], [-4.652, 2.686, -5.263], [-0.005, -0.007, -5.284], [-1.547, 2.686, -5.271], [0.005, 1.786, -4.69], [-7.774, -0.894, -4.679], [-9.316, 1.79, -4.697], [-4.662, -0.893, -4.69], [-6.214, 1.801, -4.682], [-1.546, 4.478, -4.676], [-3.102, 1.799, -4.672], [0.0, 1.793, -2.781], [-7.765, -0.897, -2.781], [-9.318, 1.793, -2.781], [-4.659, -0.897, -2.781], [-6.212, 1.793, -2.781], [-1.553, 4.483, -2.781], [-3.106, 1.793, -2.781], [-9.318, 0.0, -2.193], [-6.212, 0.0, -2.193], [-7.765, 2.69, -2.193], [-3.106, 0.0, -2.193], [-4.659, 2.69, -2.193], [0.0, 0.0, -2.193], [-1.553, 2.69, -2.193], [-9.318, 0.0, -0.294], [-6.212, 0.0, -0.294], [-7.765, 2.69, -0.294], [-3.106, 0.0, -0.294], [-4.659, 2.69, -0.294], [0.0, 0.0, -0.294], [-1.553, 2.69, -0.294], [0.0, 1.793, 0.294], [-7.765, -0.897, 0.294], [-9.318, 1.793, 0.294], [-4.659, -0.897, 0.294], [-6.212, 1.793, 0.294], [-1.553, 4.483, 0.294], [-3.106, 1.793, 0.294], [0.0, 1.793, 2.193], [-7.765, -0.897, 2.193], [-9.318, 1.793, 2.193], [-4.659, -0.897, 2.193], [-6.212, 1.793, 2.193], [-1.553, 4.483, 2.193], [-3.106, 1.793, 2.193], [-9.318, 0.0, 2.781], [-6.212, 0.0, 2.781], [-7.765, 2.69, 2.781], [-3.106, 0.0, 2.781], [-4.659, 2.69, 2.781], [0.0, 0.0, 2.781], [-1.553, 2.69, 2.781], [-9.316, -0.007, 4.696], [-6.208, -0.0, 4.681], [-7.756, 2.686, 4.677], [-3.106, 0.002, 4.695], [-4.66, 2.693, 4.691], [-0.006, -0.004, 4.68], [-1.557, 2.695, 4.672], [-0.02, 1.79, 5.255], [-7.749, -0.906, 5.264], [-9.314, 1.802, 5.248], [-4.661, -0.894, 5.282], [-6.208, 1.786, 5.276], [-1.554, 4.476, 5.277], [-3.1, 1.802, 5.273], [-9.312, 1.809, 7.138], [-0.036, 1.788, 7.151], [-3.09, 1.818, 7.172], [-7.744, -0.916, 7.17], [-1.55, 4.472, 7.189], [-4.662, -0.886, 7.193], [-6.209, 1.776, 7.183], [-9.331, -0.005, 7.639], [-3.098, 0.028, 7.742], [-10.864, -2.691, 7.74], [-7.756, 2.669, 7.768], [-4.655, 2.685, 7.762], [-1.552, 2.695, 7.822], [-6.212, -0.004, 7.801], [-9.355, -0.018, 9.473], [-3.09, 0.074, 9.619], [-10.852, 2.674, 9.651], [-4.659, 2.693, 9.635], [-7.771, 2.658, 9.7], [-1.528, 2.727, 9.819], [-6.237, -0.02, 9.769], [-7.885, -0.89, 10.156], [-9.326, 1.695, 10.226], [-1.582, 4.586, 10.25], [-4.59, -0.892, 10.247], [-10.788, -0.931, 10.272], [-6.181, 1.811, 10.382], [-3.143, 1.82, 10.404], [-9.104, 0.242, 12.409], [-3.756, 4.16, 12.571], [-1.968, 0.258, 13.222], [-1.208, 2.887, 12.701], [-6.551, -1.013, 12.854], [-9.975, -2.419, 13.24], [-4.517, 1.583, 13.388], [-7.392, 1.697, 13.455], [-6.494, 0.292, 15.331], [-1.056, 4.295, 15.227], [-9.379, 0.305, 15.425], [-3.945, 4.344, 15.442], [-1.87, 1.628, 16.04], [-7.319, 3.007, 16.113], [-10.205, -2.341, 16.239], [-4.741, 1.726, 16.301], [-9.292, 1.655, 18.077], [-3.844, 0.308, 18.066], [-6.739, 0.381, 18.277], [-1.303, 4.399, 18.238], [-10.121, -0.984, 18.888], [-4.682, 3.039, 18.896], [-7.573, 3.114, 19.081], [-2.125, 1.757, 19.062], [-6.659, 1.698, 20.901], [-1.213, 0.382, 20.883], [-4.116, 0.338, 21.002], [-9.536, 1.788, 21.096]]}}, {"contact_face": "(111)", "contact_strains_percent": [-0.3, -6.8], "area_angstrom2": 58.5, "formula": "Al63N63Si19Y20", "electron_barrier_eV": 1.98, "hole_barrier_eV": 3.62, "interface_energy_J_per_m2": 1.91, "rough_electron_barrier_at_the_opposite_face_eV": 2.71, "k_mesh": [6, 4, 1], "largest_force_eV_per_angstrom": 0.115, "relaxation_settled": true, "thickest_mixed_layer_angstrom": 0.0, "contact_atoms": 39, "contact_atoms_over_3.6_angstrom_from_the_semiconductors": 24, "structure_from_the_learned_potential": {"lattice_angstrom": [[0.0, 5.38, 0.0], [-10.871, -2.69, 0.0], [-1.994, -0.86, 36.627]], "species": ["Y", "Y", "Si", "Si", "Si", "Si", "Y", "Y", "Y", "Si", "Y", "N", "N", "N", "N", "N", "N", "N", "Al", "Al", "Al", "Al", "Al", "Al", "Al", "N", "N", "N", "N", "N", "N", "N", "Al", "Al", "Al", "Al", "Al", "Al", "Al", "N", "N", "N", "N", "N", "N", "N", "Al", "Al", "Al", "Al", "Al", "Al", "Al", "N", "N", "N", "N", "N", "N", "N", "Al", "Al", "Al", "Al", "Al", "Al", "Al", "N", "N", "N", "N", "N", "N", "N", "Al", "Al", "Al", "Al", "Al", "Al", "Al", "N", "N", "N", "N", "N", "N", "N", "Al", "Al", "Al", "Al", "Al", "Al", "Al", "N", "N", "N", "N", "N", "N", "N", "Al", "Al", "Al", "Al", "Al", "Al", "Al", "N", "N", "N", "N", "N", "N", "N", "Al", "Al", "Al", "Al", "Al", "Al", "Al", "N", "N", "N", "N", "N", "N", "N", "Al", "Al", "Al", "Al", "Al", "Al", "Al", "Si", "Si", "Y", "Y", "Si", "Y", "Y", "Si", "Si", "Si", "Y", "Y", "Y", "Y", "Si", "Si", "Si", "Si", "Y", "Y", "Y", "Y", "Si", "Si", "Si", "Si", "Y", "Y"], "cartesian_positions_angstrom": [[-10.175, 1.027, -15.061], [-4.722, 2.301, -15.028], [-5.473, -0.377, -14.861], [-0.024, 1.05, -14.84], [-1.112, -0.241, -13.248], [-6.532, 3.721, -13.141], [-1.735, 2.488, -12.661], [-3.954, -0.149, -12.35], [-7.277, 0.94, -12.305], [-4.781, 2.549, -12.052], [-9.503, -1.849, -11.999], [-9.277, -0.091, -10.426], [-7.814, 2.605, -10.393], [-1.554, 2.694, -10.348], [-6.211, 0.041, -10.29], [-4.689, 2.736, -10.238], [-3.149, 0.024, -10.237], [-10.788, -2.663, -10.226], [-1.529, 4.515, -9.761], [-7.719, -0.956, -9.7], [-3.078, 1.81, -9.653], [-9.328, 1.69, -9.657], [-0.028, 1.809, -9.64], [-6.246, 1.798, -9.621], [-4.694, -0.838, -9.578], [-1.552, 4.488, -7.822], [-7.764, -0.921, -7.809], [-3.11, 1.815, -7.776], [-9.302, 1.754, -7.778], [-6.215, 1.801, -7.759], [-10.87, -0.88, -7.771], [-4.672, -0.895, -7.732], [-0.0, 5.37, -7.206], [-3.089, 0.007, -7.183], [-1.554, 2.715, -7.174], [-7.775, 2.679, -7.158], [-9.311, -0.021, -7.157], [-6.228, -0.002, -7.154], [-4.658, 2.691, -7.139], [-9.314, -0.008, -5.276], [-6.22, -0.001, -5.273], [-7.769, 2.688, -5.276], [-3.102, 0.003, -5.287], [-4.66, 2.687, -5.263], [0.001, -0.002, -5.3], [-1.552, 2.694, -5.283], [-0.003, 1.788, -4.681], [-7.767, -0.901, -4.666], [-9.324, 1.79, -4.678], [-4.656, -0.893, -4.676], [-6.215, 1.792, -4.669], [-1.55, 4.486, -4.679], [-3.102, 1.793, -4.674], [0.0, 1.793, -2.781], [-7.765, -0.897, -2.781], [-9.318, 1.793, -2.781], [-4.659, -0.897, -2.781], [-6.212, 1.793, -2.781], [-1.553, 4.483, -2.781], [-3.106, 1.793, -2.781], [-9.318, 0.0, -2.193], [-6.212, 0.0, -2.193], [-7.765, 2.69, -2.193], [-3.106, 0.0, -2.193], [-4.659, 2.69, -2.193], [0.0, 0.0, -2.193], [-1.553, 2.69, -2.193], [-9.318, 0.0, -0.294], [-6.212, 0.0, -0.294], [-7.765, 2.69, -0.294], [-3.106, 0.0, -0.294], [-4.659, 2.69, -0.294], [0.0, 0.0, -0.294], [-1.553, 2.69, -0.294], [0.0, 1.793, 0.294], [-7.765, -0.897, 0.294], [-9.318, 1.793, 0.294], [-4.659, -0.897, 0.294], [-6.212, 1.793, 0.294], [-1.553, 4.483, 0.294], [-3.106, 1.793, 0.294], [0.0, 1.793, 2.193], [-7.765, -0.897, 2.193], [-9.318, 1.793, 2.193], [-4.659, -0.897, 2.193], [-6.212, 1.793, 2.193], [-1.553, 4.483, 2.193], [-3.106, 1.793, 2.193], [-9.318, 0.0, 2.781], [-6.212, 0.0, 2.781], [-7.765, 2.69, 2.781], [-3.106, 0.0, 2.781], [-4.659, 2.69, 2.781], [0.0, 0.0, 2.781], [-1.553, 2.69, 2.781], [-9.324, -0.007, 4.684], [-6.207, 0.006, 4.689], [-7.763, 2.692, 4.687], [-3.103, -0.001, 4.699], [-4.648, 2.694, 4.71], [-0.014, -0.003, 4.701], [-1.553, 2.689, 4.697], [-0.006, 1.792, 5.263], [-7.763, -0.889, 5.243], [-9.321, 1.788, 5.231], [-4.657, -0.884, 5.264], [-6.21, 1.799, 5.252], [-1.563, 4.472, 5.277], [-3.093, 1.786, 5.271], [-9.318, 1.782, 7.123], [-7.757, -0.876, 7.152], [-6.208, 1.816, 7.174], [-4.664, -0.869, 7.193], [-0.006, 1.785, 7.194], [-3.08, 1.775, 7.209], [-1.574, 4.454, 7.224], [-7.794, 2.708, 7.676], [-4.635, 2.704, 7.689], [-10.858, 2.662, 7.703], [-9.312, 0.006, 7.713], [-6.226, 0.029, 7.732], [-3.113, -0.009, 7.79], [-1.543, 2.666, 7.793], [-7.818, 2.727, 9.57], [-4.606, 2.722, 9.585], [-10.836, 2.621, 9.588], [-9.312, -0.005, 9.621], [-6.241, 0.102, 9.7], [-3.13, -0.023, 9.787], [-1.528, 2.626, 9.855], [-6.219, 1.958, 10.066], [-10.773, -1.007, 10.197], [-4.745, -0.908, 10.265], [-1.506, 4.487, 10.285], [-7.783, -0.895, 10.262], [-9.293, 1.762, 10.278], [-3.169, 1.787, 10.32], [-5.962, 3.418, 12.36], [-0.589, 5.131, 12.572], [-6.656, 0.726, 12.757], [-1.256, 2.4, 12.838], [-9.54, 1.027, 12.912], [-3.401, -0.496, 13.254], [-8.879, -1.697, 13.293], [-4.068, 2.156, 13.27], [-5.252, 0.95, 15.245], [-10.727, -0.398, 15.374], [-6.014, 3.642, 15.378], [-0.559, 4.992, 15.462], [-8.184, 1.018, 15.966], [-2.734, 2.372, 16.019], [-3.448, -0.313, 16.22], [-8.894, -1.666, 16.254], [-4.577, 3.872, 17.985], [-9.991, 2.501, 18.064], [-10.723, -0.178, 18.26], [-5.298, 1.189, 18.194], [-7.448, -1.455, 18.805], [-2.012, -0.081, 18.809], [-2.74, 2.622, 18.991], [-8.164, 1.236, 19.023], [-3.843, 1.425, 20.768], [-9.279, 0.031, 20.844], [-10.027, 2.723, 21.04], [-4.588, 4.117, 20.916]]}, "structure_relaxed_in_r2scan": {"lattice_angstrom": [[0.0, 5.38, 0.0], [-10.871, -2.69, 0.0], [-2.016, -0.913, 36.65]], "species": ["Y", "Y", "Si", "Si", "Si", "Si", "Y", "Y", "Y", "Si", "Y", "N", "N", "N", "N", "N", "N", "N", "Al", "Al", "Al", "Al", "Al", "Al", "Al", "N", "N", "N", "N", "N", "N", "N", "Al", "Al", "Al", "Al", "Al", "Al", "Al", "N", "N", "N", "N", "N", "N", "N", "Al", "Al", "Al", "Al", "Al", "Al", "Al", "N", "N", "N", "N", "N", "N", "N", "Al", "Al", "Al", "Al", "Al", "Al", "Al", "N", "N", "N", "N", "N", "N", "N", "Al", "Al", "Al", "Al", "Al", "Al", "Al", "N", "N", "N", "N", "N", "N", "N", "Al", "Al", "Al", "Al", "Al", "Al", "Al", "N", "N", "N", "N", "N", "N", "N", "Al", "Al", "Al", "Al", "Al", "Al", "Al", "N", "N", "N", "N", "N", "N", "N", "Al", "Al", "Al", "Al", "Al", "Al", "Al", "N", "N", "N", "N", "N", "N", "N", "Al", "Al", "Al", "Al", "Al", "Al", "Al", "Si", "Si", "Y", "Y", "Si", "Y", "Y", "Si", "Si", "Si", "Y", "Y", "Y", "Y", "Si", "Si", "Si", "Si", "Y", "Y", "Y", "Y", "Si", "Si", "Si", "Si", "Y", "Y"], "cartesian_positions_angstrom": [[-10.163, 1.05, -15.063], [-4.7, 2.328, -15.013], [-5.463, -0.345, -14.849], [-0.002, 1.07, -14.822], [-1.094, -0.226, -13.224], [-6.534, 3.743, -13.117], [-1.742, 2.502, -12.669], [-3.937, -0.144, -12.355], [-7.265, 0.977, -12.354], [-4.774, 2.542, -12.042], [-9.507, -1.82, -12.024], [-9.278, -0.083, -10.371], [-7.81, 2.608, -10.351], [-1.555, 2.696, -10.316], [-6.208, 0.038, -10.236], [-4.694, 2.737, -10.212], [-3.145, 0.024, -10.207], [-10.79, -2.661, -10.186], [-1.526, 4.517, -9.768], [-7.724, -0.951, -9.698], [-3.081, 1.812, -9.66], [-9.325, 1.697, -9.659], [-0.024, 1.813, -9.64], [-6.248, 1.794, -9.624], [-4.691, -0.84, -9.577], [-1.553, 4.489, -7.799], [-7.765, -0.924, -7.778], [-3.112, 1.814, -7.757], [-9.301, 1.756, -7.754], [-6.215, 1.801, -7.736], [-10.872, -0.879, -7.748], [-4.669, -0.896, -7.71], [0.0, 5.371, -7.218], [-3.089, 0.008, -7.19], [-1.555, 2.715, -7.18], [-7.775, 2.678, -7.16], [-9.311, -0.02, -7.162], [-6.228, -0.003, -7.164], [-4.658, 2.69, -7.145], [-9.313, -0.008, -5.264], [-6.22, -0.0, -5.264], [-7.768, 2.688, -5.262], [-3.102, 0.003, -5.276], [-4.66, 2.687, -5.254], [0.002, -0.002, -5.29], [-1.554, 2.694, -5.272], [-0.003, 1.788, -4.691], [-7.766, -0.9, -4.675], [-9.324, 1.79, -4.687], [-4.656, -0.893, -4.687], [-6.215, 1.792, -4.678], [-1.55, 4.486, -4.69], [-3.102, 1.793, -4.683], [0.0, 1.793, -2.781], [-7.765, -0.897, -2.781], [-9.318, 1.793, -2.781], [-4.659, -0.897, -2.781], [-6.212, 1.793, -2.781], [-1.553, 4.483, -2.781], [-3.106, 1.793, -2.781], [-9.318, 0.0, -2.193], [-6.212, 0.0, -2.193], [-7.765, 2.69, -2.193], [-3.106, 0.0, -2.193], [-4.659, 2.69, -2.193], [0.0, 0.0, -2.193], [-1.553, 2.69, -2.193], [-9.318, 0.0, -0.294], [-6.212, 0.0, -0.294], [-7.765, 2.69, -0.294], [-3.106, 0.0, -0.294], [-4.659, 2.69, -0.294], [0.0, 0.0, -0.294], [-1.553, 2.69, -0.294], [0.0, 1.793, 0.294], [-7.765, -0.897, 0.294], [-9.318, 1.793, 0.294], [-4.659, -0.897, 0.294], [-6.212, 1.793, 0.294], [-1.553, 4.483, 0.294], [-3.106, 1.793, 0.294], [0.0, 1.793, 2.193], [-7.765, -0.897, 2.193], [-9.318, 1.793, 2.193], [-4.659, -0.897, 2.193], [-6.212, 1.793, 2.193], [-1.553, 4.483, 2.193], [-3.106, 1.793, 2.193], [-9.318, 0.0, 2.781], [-6.212, 0.0, 2.781], [-7.765, 2.69, 2.781], [-3.106, 0.0, 2.781], [-4.659, 2.69, 2.781], [0.0, 0.0, 2.781], [-1.553, 2.69, 2.781], [-9.32, -0.005, 4.675], [-6.206, 0.007, 4.678], [-7.76, 2.694, 4.677], [-3.102, -0.001, 4.69], [-4.648, 2.694, 4.698], [-0.012, -0.002, 4.689], [-1.552, 2.69, 4.684], [-0.005, 1.794, 5.27], [-7.759, -0.887, 5.254], [-9.319, 1.791, 5.241], [-4.657, -0.884, 5.275], [-6.207, 1.798, 5.263], [-1.562, 4.472, 5.289], [-3.09, 1.787, 5.28], [-9.315, 1.791, 7.12], [-7.752, -0.874, 7.148], [-6.205, 1.81, 7.166], [-4.665, -0.873, 7.186], [-0.002, 1.789, 7.176], [-3.076, 1.777, 7.193], [-1.57, 4.453, 7.213], [-7.784, 2.71, 7.705], [-4.63, 2.7, 7.715], [-10.86, 2.67, 7.726], [-9.311, 0.01, 7.734], [-6.222, 0.028, 7.775], [-3.111, -0.007, 7.813], [-1.537, 2.662, 7.833], [-7.796, 2.733, 9.581], [-4.6, 2.715, 9.586], [-10.845, 2.64, 9.59], [-9.307, 0.009, 9.614], [-6.227, 0.096, 9.723], [-3.129, -0.018, 9.759], [-1.516, 2.629, 9.834], [-6.204, 1.962, 10.119], [-10.752, -0.994, 10.267], [-4.722, -0.916, 10.304], [-1.516, 4.492, 10.303], [-7.791, -0.888, 10.31], [-9.296, 1.779, 10.285], [-3.156, 1.786, 10.363], [-5.996, 3.391, 12.404], [-0.645, 5.09, 12.605], [-6.67, 0.695, 12.771], [-1.278, 2.368, 12.854], [-9.552, 1.015, 12.881], [-3.418, -0.495, 13.278], [-8.913, -1.699, 13.262], [-4.102, 2.154, 13.266], [-5.282, 0.954, 15.253], [-10.752, -0.382, 15.378], [-6.032, 3.654, 15.392], [-0.571, 5.007, 15.464], [-8.209, 1.018, 15.975], [-2.765, 2.366, 16.033], [-3.456, -0.319, 16.243], [-8.902, -1.666, 16.253], [-4.595, 3.856, 18.017], [-10.012, 2.488, 18.09], [-10.739, -0.196, 18.284], [-5.313, 1.17, 18.226], [-7.471, -1.471, 18.832], [-2.031, -0.095, 18.849], [-2.757, 2.602, 19.027], [-8.176, 1.22, 19.05], [-3.872, 1.402, 20.821], [-9.296, 0.013, 20.885], [-10.035, 2.698, 21.081], [-4.597, 4.095, 20.954]]}}, {"contact_face": "(001)", "contact_strains_percent": [-1.1, -6.7], "area_angstrom2": 41.8, "formula": "Al45N45Si13Y14", "electron_barrier_eV": 2.05, "hole_barrier_eV": 3.56, "interface_energy_J_per_m2": 1.97, "rough_electron_barrier_at_the_opposite_face_eV": 2.59, "k_mesh": [6, 4, 1], "largest_force_eV_per_angstrom": 0.088, "relaxation_settled": true, "thickest_mixed_layer_angstrom": 0.0, "contact_atoms": 27, "contact_atoms_over_3.6_angstrom_from_the_semiconductors": 20, "structure_from_the_learned_potential": {"lattice_angstrom": [[0.0, 5.38, 0.0], [-7.765, -2.69, 0.0], [2.371, 0.303, 37.126]], "species": ["Y", "Y", "Si", "Si", "Y", "Y", "N", "N", "N", "N", "N", "Al", "Al", "Al", "Al", "Al", "N", "N", "N", "N", "N", "Al", "Al", "Al", "Al", "Al", "N", "N", "N", "N", "N", "Al", "Al", "Al", "Al", "Al", "N", "N", "N", "N", "N", "Al", "Al", "Al", "Al", "Al", "N", "N", "N", "N", "N", "Al", "Al", "Al", "Al", "Al", "N", "N", "N", "N", "N", "Al", "Al", "Al", "Al", "Al", "N", "N", "N", "N", "N", "Al", "Al", "Al", "Al", "Al", "N", "N", "N", "N", "N", "Al", "Al", "Al", "Al", "Al", "N", "N", "N", "N", "N", "Al", "Al", "Al", "Al", "Al", "Si", "Si", "Y", "Si", "Y", "Si", "Y", "Si", "Y", "Si", "Si", "Y", "Y", "Y", "Y", "Si", "Si", "Si", "Si", "Y", "Y"], "cartesian_positions_angstrom": [[-5.88, 2.955, -14.312], [-2.084, 4.176, -14.251], [-3.158, 1.514, -14.186], [-7.083, 0.278, -14.049], [-1.051, 1.338, -12.032], [-4.792, 0.774, -11.901], [-3.131, 0.022, -10.42], [-4.683, 2.588, -10.335], [-0.049, 0.096, -10.31], [-1.509, 2.653, -10.286], [-6.168, 0.016, -10.252], [-1.567, 4.476, -9.76], [-4.65, -1.006, -9.672], [-6.294, 1.838, -9.651], [-3.095, 1.801, -9.649], [-7.683, -0.85, -9.548], [-1.562, 4.482, -7.832], [-4.645, -0.919, -7.792], [-3.105, 1.787, -7.78], [-6.231, 1.805, -7.768], [-7.751, -0.887, -7.71], [-3.099, -0.01, -7.182], [-1.558, 2.703, -7.168], [-4.664, 2.678, -7.161], [-0.021, -0.006, -7.158], [-6.188, 0.009, -7.156], [-6.2, 0.001, -5.273], [-3.104, -0.003, -5.29], [-4.66, 2.687, -5.278], [-0.008, -0.005, -5.273], [-1.558, 2.695, -5.281], [0.0, 1.795, -4.681], [-4.654, -0.899, -4.672], [-6.214, 1.794, -4.672], [-1.557, 4.482, -4.668], [-3.106, 1.79, -4.676], [0.0, 1.793, -2.781], [-4.659, -0.897, -2.781], [-6.212, 1.793, -2.781], [-1.553, 4.483, -2.781], [-3.106, 1.793, -2.781], [-6.212, 0.0, -2.193], [-3.106, 0.0, -2.193], [-4.659, 2.69, -2.193], [0.0, 0.0, -2.193], [-1.553, 2.69, -2.193], [-6.212, 0.0, -0.294], [-3.106, 0.0, -0.294], [-4.659, 2.69, -0.294], [0.0, 0.0, -0.294], [-1.553, 2.69, -0.294], [0.0, 1.793, 0.294], [-4.659, -0.897, 0.294], [-6.212, 1.793, 0.294], [-1.553, 4.483, 0.294], [-3.106, 1.793, 0.294], [0.0, 1.793, 2.193], [-4.659, -0.897, 2.193], [-6.212, 1.793, 2.193], [-1.553, 4.483, 2.193], [-3.106, 1.793, 2.193], [-6.212, 0.0, 2.781], [-3.106, 0.0, 2.781], [-4.659, 2.69, 2.781], [0.0, 0.0, 2.781], [-1.553, 2.69, 2.781], [-6.211, -0.002, 4.688], [-3.108, -0.002, 4.69], [-4.666, 2.693, 4.707], [0.001, 0.002, 4.689], [-1.545, 2.691, 4.704], [0.012, 1.788, 5.265], [-4.662, -0.886, 5.262], [-6.225, 1.783, 5.258], [-1.55, 4.493, 5.254], [-3.105, 1.791, 5.246], [-3.107, 1.794, 7.158], [-1.547, 4.504, 7.17], [-6.238, 1.765, 7.178], [-7.742, -0.906, 7.196], [-4.657, -0.876, 7.198], [-4.684, 2.683, 7.668], [-1.544, 2.701, 7.674], [-3.09, 0.012, 7.736], [-7.76, 2.685, 7.768], [-6.211, -0.004, 7.788], [-4.714, 2.673, 9.538], [-1.552, 2.708, 9.552], [-3.07, 0.038, 9.711], [-7.746, 2.679, 9.724], [-6.204, -0.021, 9.843], [-3.125, 1.882, 10.105], [-4.588, -0.962, 10.217], [-0.09, 1.804, 10.251], [-1.526, 4.44, 10.29], [-6.174, 1.82, 10.342], [-3.528, 3.158, 12.254], [-1.15, 3.332, 12.778], [-2.535, 0.507, 13.006], [-5.341, 1.818, 13.074], [-6.292, -0.854, 13.056], [-4.668, 0.429, 15.078], [-7.452, 1.806, 15.089], [-0.763, 1.752, 15.074], [-3.484, 3.16, 15.123], [-5.22, 1.83, 17.053], [-1.31, 3.156, 17.062], [-6.355, -0.896, 17.044], [-2.465, 0.452, 17.05], [-3.521, 3.134, 19.027], [-7.389, 1.792, 19.027], [-4.668, 0.418, 19.008], [-0.774, 1.758, 19.02], [-5.228, 1.843, 21.023], [-1.329, 3.193, 20.949], [-6.337, -0.883, 21.003], [-2.486, 0.466, 20.989]]}, "structure_relaxed_in_r2scan": {"lattice_angstrom": [[0.0, 5.38, 0.0], [-7.765, -2.69, 0.0], [2.348, 0.295, 37.135]], "species": ["Y", "Y", "Si", "Si", "Y", "Y", "N", "N", "N", "N", "N", "Al", "Al", "Al", "Al", "Al", "N", "N", "N", "N", "N", "Al", "Al", "Al", "Al", "Al", "N", "N", "N", "N", "N", "Al", "Al", "Al", "Al", "Al", "N", "N", "N", "N", "N", "Al", "Al", "Al", "Al", "Al", "N", "N", "N", "N", "N", "Al", "Al", "Al", "Al", "Al", "N", "N", "N", "N", "N", "Al", "Al", "Al", "Al", "Al", "N", "N", "N", "N", "N", "Al", "Al", "Al", "Al", "Al", "N", "N", "N", "N", "N", "Al", "Al", "Al", "Al", "Al", "N", "N", "N", "N", "N", "Al", "Al", "Al", "Al", "Al", "Si", "Si", "Y", "Si", "Y", "Si", "Y", "Si", "Y", "Si", "Si", "Y", "Y", "Y", "Y", "Si", "Si", "Si", "Si", "Y", "Y"], "cartesian_positions_angstrom": [[-5.821, 2.982, -14.289], [-2.022, 4.2, -14.222], [-3.115, 1.55, -14.126], [-7.046, 0.325, -13.992], [-0.968, 1.404, -12.07], [-4.76, 0.781, -11.912], [-3.138, 0.02, -10.367], [-4.679, 2.597, -10.295], [-0.044, 0.098, -10.274], [-1.504, 2.661, -10.249], [-6.168, 0.015, -10.222], [-1.566, 4.485, -9.763], [-4.65, -0.999, -9.668], [-6.292, 1.838, -9.657], [-3.086, 1.803, -9.647], [-7.688, -0.849, -9.543], [-1.562, 4.485, -7.805], [-4.646, -0.917, -7.766], [-3.103, 1.789, -7.753], [-6.231, 1.805, -7.748], [-7.751, -0.885, -7.688], [-3.098, -0.009, -7.185], [-1.557, 2.707, -7.173], [-4.664, 2.678, -7.169], [-0.021, -0.005, -7.165], [-6.187, 0.011, -7.163], [-6.201, 0.002, -5.263], [-3.104, -0.002, -5.278], [-4.659, 2.688, -5.268], [-0.007, -0.003, -5.262], [-1.557, 2.696, -5.269], [0.0, 1.796, -4.69], [-4.654, -0.898, -4.681], [-6.213, 1.795, -4.681], [-1.556, 4.483, -4.677], [-3.105, 1.791, -4.685], [0.0, 1.793, -2.781], [-4.659, -0.897, -2.781], [-6.212, 1.793, -2.781], [-1.553, 4.483, -2.781], [-3.106, 1.793, -2.781], [-6.212, 0.0, -2.193], [-3.106, 0.0, -2.193], [-4.659, 2.69, -2.193], [0.0, 0.0, -2.193], [-1.553, 2.69, -2.193], [-6.212, 0.0, -0.294], [-3.106, 0.0, -0.294], [-4.659, 2.69, -0.294], [0.0, 0.0, -0.294], [-1.553, 2.69, -0.294], [0.0, 1.793, 0.294], [-4.659, -0.897, 0.294], [-6.212, 1.793, 0.294], [-1.553, 4.483, 0.294], [-3.106, 1.793, 0.294], [0.0, 1.793, 2.193], [-4.659, -0.897, 2.193], [-6.212, 1.793, 2.193], [-1.553, 4.483, 2.193], [-3.106, 1.793, 2.193], [-6.212, 0.0, 2.781], [-3.106, 0.0, 2.781], [-4.659, 2.69, 2.781], [0.0, 0.0, 2.781], [-1.553, 2.69, 2.781], [-6.214, -0.003, 4.677], [-3.109, -0.002, 4.678], [-4.667, 2.692, 4.693], [-0.001, 0.002, 4.679], [-1.546, 2.69, 4.688], [0.01, 1.788, 5.282], [-4.664, -0.886, 5.275], [-6.226, 1.782, 5.272], [-1.552, 4.49, 5.267], [-3.105, 1.792, 5.257], [-3.105, 1.795, 7.149], [-1.554, 4.497, 7.167], [-6.237, 1.768, 7.173], [-7.747, -0.907, 7.195], [-4.665, -0.877, 7.186], [-4.68, 2.684, 7.693], [-1.547, 2.698, 7.716], [-3.098, 0.012, 7.761], [-7.766, 2.679, 7.795], [-6.215, -0.001, 7.823], [-4.706, 2.677, 9.543], [-1.546, 2.702, 9.584], [-3.089, 0.034, 9.687], [-7.762, 2.669, 9.721], [-6.214, -0.007, 9.82], [-3.13, 1.875, 10.156], [-4.602, -0.954, 10.25], [-0.082, 1.785, 10.298], [-1.552, 4.438, 10.326], [-6.172, 1.843, 10.376], [-3.491, 3.205, 12.282], [-1.148, 3.331, 12.925], [-2.537, 0.515, 13.052], [-5.312, 1.82, 13.011], [-6.255, -0.842, 13.093], [-4.608, 0.375, 15.141], [-7.381, 1.797, 15.091], [-0.741, 1.719, 15.081], [-3.454, 3.127, 15.126], [-5.161, 1.807, 17.092], [-1.251, 3.14, 17.077], [-6.317, -0.914, 17.078], [-2.419, 0.424, 17.092], [-3.477, 3.12, 19.068], [-7.345, 1.78, 19.073], [-4.621, 0.38, 19.056], [-0.732, 1.725, 19.046], [-5.196, 1.878, 21.054], [-1.308, 3.237, 20.978], [-6.314, -0.854, 21.057], [-2.456, 0.499, 21.061]]}}], "notes_on_the_results": {"notes": ["the search could add or remove atoms at the chemical potentials given, as if from a reservoir, and the interface energy includes what that gained; had the two crystals been their only source, with pure elements left over, the same cells would give 2.11 J/m², or less if those elements reacted in turn"]}, "run_times": ["structure search with the learned potential PET-MAD, 5 runs (117 to 189 atoms): 604 to 953 s each on 16 vCPUs (AMD EPYC).", "r²SCAN relaxation in our DFT code, 4 runs (117 to 185 atoms): 103 to 287 s each on 16 vCPUs (AMD EPYC).", "r²SCAN single point in our DFT code (185 atoms): 361 s on 16 vCPUs (AMD EPYC).", "r²SCAN single point in our DFT code, 3 runs (117 to 165 atoms): 153 to 203 s each on 16 vCPUs (AMD EPYC, Intel Xeon)."]}